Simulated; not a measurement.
{"formula": "SmCo2Ge2", "space_group": "I4/mmm", "property": "altermagnetism and spin splitting", "method": {"name": "r²SCAN", "program": "our DFT code", "known_error": "Its classing of a given order agreed with a second analysis for all 137 antiferromagnets in our tests, so it is as sure as the calculated order and structure."}, "notes": ["In the calculated order, spins are opposed in half of the Co–Co pairs at 2.87 Å and in all at 4.05 Å. The real crystal's pattern can be another.", "The class leaves out the moments of the 4f electrons that are held in the core, and so holds only while those have no order of their own.", "The remaining notes are on the crystal's structure and ground state.", "Sm is calculated as trivalent, with its 4f electrons held in the core, so their moment and levels are left out. Its PAW file is pslibrary's, regenerated with an added f projector that was set by agreement with VASP.", "r²SCAN can give a metal moments that are too large, or that the real one lacks, and can choose the wrong order."], "caution": "The crystal's structure or ground state is in some doubt; see the notes after the results.", "values": {"is_altermagnet_without_4f_moments": false, "largest_spin_moment_within_a_sphere_without_4f_moments_μB": 1.02}, "structure": {"cell": {"a": 4.052, "c": 9.904}, "sites": [["Sm", "2a", 0, 0, 0], ["Co", "4d", 0, 0.5, 0.25], ["Ge", "4e", 0, 0, 0.3674]], "relaxed_in": "r²SCAN", "starting_structure": "a calculated one from the Materials Project"}, "ground_state": {"method": "r²SCAN", "program": "our DFT code", "energy_above_hull_meV_per_atom": 0, "magnetic_order_without_4f_moments": "antiferromagnetic"}, "notes_on_the_results": {"notes": ["It isn't an altermagnet, since a translation takes one spin's atoms to the other's, which makes the two spins' bands the same at every k-point. None of the orders that were searched is one.", "The remaining notes are on the crystal's structure and ground state.", "In its magnetic order, a distortion strains the crystal by up to 1.1%, which is averaged out in the structure that is given."]}}